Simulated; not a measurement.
{"formula": "C3H3MnNaO6", "space_group": "P2_13", "property": "magnetic ground state among collinear orders", "method": {"name": "r²SCAN+U+rVV10 (U = 1.7 eV on Mn)", "program": "dft", "known_error": "On oxides and halides with a U in our tests, it told rightly whether a magnet has a net moment or is an antiferromagnet in 158 of 184, missed measured ordered moments by 0.3 μB on average, and gave an order to 10 of 11 that really have none. Its competing phases and elements may have used any of our builds. Put on one zero, their energies agreed within 0.13 meV per atom in nine of ten, but about one magnetic run in fifty ended in another state."}, "notes": ["The moments are spins alone, and a site's is that within a sphere whose radius is about 0.4 of its atom's shortest bond.", "In our tests on oxides of divalent Mn or Ni, the gap in r²SCAN with a U was mostly too narrow, by up to 1.8 eV."], "caution": "Some of these results are doubtful; see the notes after them.", "values": {"magnetic_order": "antiferromagnetic", "kind_of_order_is_decided_in_this_method": false, "net_moment_μB_per_formula_unit": 0.0, "site_moments_μB": {"Mn": [4.3, -4.3]}, "list_of_orders": [{"order": "the ground state's order (spins opposed in 2/3 of the Mn–Mn pairs at 5.55 Å)", "energy_meV_per_magnetic_atom": -0.3}, {"order": "spins opposed in half of the Mn–Mn pairs at 5.55 Å", "energy_meV_per_magnetic_atom": -0.2}, {"order": "spins opposed in 1/3 of the Mn–Mn pairs at 5.55 Å", "energy_meV_per_magnetic_atom": -0.1}, {"order": "parallel spins", "energy_meV_per_magnetic_atom": 0}]}, "structure": {"cell": {"a": 9.063}, "sites": [["Na", "4a", 0.0603, 0.0603, 0.0603], ["Mn", "4a", 0.6236, 0.6236, 0.6236], ["H", "12b", -0.0031, 0.9346, 0.7125], ["C", "12b", 0.0203, 0.2096, 0.3896], ["O", "12b", 0.0403, 0.0947, 0.3155], ["O", "12b", 0.0472, 0.8228, 0.1535]], "relaxed_in": "r²SCAN+U+rVV10 (U = 1.7 eV on Mn)", "starting_structure": "a measured one from the Crystallography Open Database"}, "ground_state": {"method": "r²SCAN+U+rVV10", "program": "dft", "energy_above_hull_meV_per_atom": 138}, "notes_on_the_results": {"notes": ["By their coarse meshes of k-points, the list's energies can be several meV off.", "The lowest orders that were compared lie within 1 meV per magnetic atom of each other, so in this method the crystal would order only below about 10 K, if at all, unless other pairs of spins couple more strongly.", "Its volume ends 7% smaller than in the measured structure from which it began.", "The magnetic order is undecided, since the lowest states are too close to rank with confidence. One of them has a net moment of 5.0 μB per formula unit, and the values are for another. Spins are opposed in 2/3 of the Mn–Mn pairs at 5.55 Å. The spins form alternating (100) layers, 2.3 Å apart.", "This is the lowest state found from four collinear starts. The list's distances and energies, per Mn, are from rougher runs with fewer k-points, on the structure relaxed from parallel spins. With the full k-points, and relaxed only where that promised a gain, this state lies 0.3 meV per Mn below parallel spins. Relaxing this order promised next to no gain, so its structure is the one to which the parallel start relaxed. The gap depends on the order: in r²SCAN+U+rVV10 and on the same k-points, another state, with a net moment of 5.0 μB per formula unit, has a gap that is 0.09 eV narrower."]}}